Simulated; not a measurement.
{"formula": "SrAmTiO4", "space_group": "I4mm", "property": "relaxed structure and formation energy", "method": {"name": "r²SCAN+U (U = 1.4 eV on Ti)", "program": "dft", "known_error": "On oxides and halides with a U in our tests, it missed measured formation enthalpies by 0.03 eV per atom and volumes by 1% on average."}, "notes": ["DFT took every step of the relaxation. No distortion of lower symmetry was looked for, except any that an order of spins or orbitals brings, so the crystal may be unstable against one.", "The values with spin–orbit coupling rest on a further run, with no atom moved and the spins started along c. All the others leave it out. With Pa to Cm we haven't tested the coupling's effect on the formation energy against measurement, and it can differ much between functionals and between programs.", "The hull is built from a list of measured and predicted phases of these elements, in the same method. Most of those were relaxed by a learned potential and then loosely by DFT, which in a few left the potential's cell as it was.", "The energies of the metals with a U, and of O₂, F₂ and Cl₂, each have a shift that is fitted to measured formation enthalpies.", "The density takes Am's mass number as 243.", "A label such as O1 counts that element's sites, in the structure's order.", "Our list of phases has no other structure of this formula, so none was compared.", "Nearly all the compounds of Am from which the hull is built are copies of like elements' compounds, so a missing competing phase is likelier than usual.", "A partly filled 5f shell has several states in r²SCAN, and a calculation can end in one that is up to 0.1 eV per atom above the lowest, with another gap and another ranking of the magnetic orders. In our tests against measurement, r²SCAN bound trivalent americium too weakly, by about 0.8 eV for each Am atom, and tetravalent by 0.4. So it can make americium divalent where it really isn't.", "The moments on americium are the spins alone, without the orbital moment. In trivalent americium, the usual kind, the orbital moment cancels the spin, so americium may really have no moment.", "Americium has no stable isotope, so this crystal is radioactive.", "Its gap is called direct or indirect in the zone of the magnetic cell, which is twice as large as the crystal's primitive cell and folds its bands. r²SCAN puts the filled 5f levels of americium too high and the empty ones too low, so the real gap may be much wider than r²SCAN's, as it was by 1.5 to 2 eV in our tests of three dioxides.", "With spin–orbit coupling a gap in r²SCAN+U is usually too narrow, so it needn't be nearer the real one than the gap without.", "r²SCAN+U can choose the wrong magnetic order, or give one to a crystal that really has none."], "values": {"formation_energy_eV_per_atom": -3.296, "energy_above_hull_meV_per_atom": 9, "band_gap_eV": 0.2, "gap_is_direct": true, "least_direct_gap_eV": 0.2, "density_g_per_cm3": 7.77, "volume_Å3_per_atom": 13.52, "magnetic_order": "antiferromagnetic", "kind_of_order_is_decided_in_this_method": true, "net_moment_μB_per_formula_unit": 0.0, "formation_energy_with_spin_orbit_eV_per_atom": -3.286, "band_gap_with_spin_orbit_eV": 0.0, "dimensions_of_bonding": 3, "is_polar": true, "nearest_neighbours_Å": {"Ti–O": 1.95, "Sr–O": 2.4, "Am–O": 2.45}, "neighbours": {"Sr": "9 O (1 at 2.40, 4 at 2.69 and 4 at 2.76 Å)", "Am": "9 O (1 at 2.45, 4 at 2.61 and 4 at 2.77 Å)", "Ti": "6 O (4 at 1.95 and 2 at 2.00 Å) [TiO₆ octahedron]", "O1": "1 Ti at 2.00 Å, 1 Am at 2.45 Å and 4 Sr at 2.76 Å", "O2": "1 Ti at 2.00 Å, 1 Sr at 2.40 Å and 4 Am at 2.77 Å", "O3": "2 Ti at 1.95 Å (178° apart), 2 Am at 2.61 Å and 2 Sr at 2.69 Å"}, "shortest_distances_of_other_pairs_Å": {"Am–Ti": 3.28, "Sr–Ti": 3.3, "Sr–Am": 3.59, "Sr–Sr": 3.9, "Am–Am": 3.9, "Ti–Ti": 3.9}, "lowest_mixture_of_other_formulas": [{"formula": "SrAm2Ti2O7", "space_group": "I4/mmm", "share_of_atoms": 0.429, "formation_energy_eV_per_atom": -3.334, "structure_is_by_analogy": true}, {"formula": "Sr3Ti2O7", "space_group": "I4/mmm", "share_of_atoms": 0.429, "formation_energy_eV_per_atom": -3.411, "structure_is_from": "the Materials Project"}, {"formula": "AmO", "space_group": "P6_3mc", "share_of_atoms": 0.143, "formation_energy_eV_per_atom": -2.901, "structure_is_by_analogy": true}], "energy_above_that_mixture_meV_per_atom": 9}, "structure": {"cell": {"a": 3.901, "c": 12.436}, "sites": [["Sr", "2a", 0, 0, 0], ["Am", "2a", 0, 0, 0.2885], ["Ti", "2a", 0, 0, 0.6462], ["O", "2a", 0, 0, 0.4852], ["O", "2a", 0, 0, 0.8069], ["O", "4b", 0, 0.5, 0.1489]], "relaxed_in": "r²SCAN+U (U = 1.4 eV on Ti)", "before_relaxation": {"source": "a guess, made by putting other elements into another crystal's structure, with its cell estimated from like compounds, by learned potentials and a fit to DFT's volumes", "space_group": "I4mm", "cell": {"a": 3.908, "c": 12.482}, "sites": [["Sr", "2a", 0, 0, 0], ["Am", "2a", 0, 0, 0.2884], ["Ti", "2a", 0, 0, 0.6457], ["O", "2a", 0, 0, 0.4836], ["O", "2a", 0, 0, 0.8059], ["O", "4b", 0, 0.5, 0.148]]}}, "notes_on_the_results": {"notes": ["Through its 9 O, Sr shares faces with 4 Sr, 1 Am and 4 Ti, edges with 4 Am, and corners with 4 Sr, 4 Am and 1 Ti. Through its 9 O, Am shares faces with 1 Sr, 4 Am and 4 Ti, edges with 4 Sr, and corners with 4 Sr, 4 Am and 1 Ti. Through its 6 O, Ti shares faces with 4 Sr and 4 Am, and corners with 1 Sr, 1 Am and 4 Ti (Ti–O–Ti 178°).", "The formation energy is relative to fcc Sr (ferromagnetic in r²SCAN, unlike the real metal; the moments lower that metal by about 8 meV per Sr atom), distorted double hcp Am (antiferromagnetic in r²SCAN, unlike the real metal), Ti's fitted energy and O₂'s fitted energy.", "The relaxed crystal is itself among the listed phases, one built by analogy with a form of SrEuTiO₄.", "Occupations of the d shells' natural orbitals, out of 1 for each spin, with U = 1.4 eV on Ti: Ti, majority 0.28, 0.27, 0.22, 0.21, 0.18 and minority 0.29, 0.27, 0.22, 0.19, 0.16.", "With spin–orbit coupling any gap is at most 0.05 eV."]}, "run_times": {"relaxation_and_ground_state": ["r²SCAN+U single point, 10 runs (spin-polarised): from 23 s (7 atoms, 100 k-points) to 3.1 min (7 atoms, 1,024 k-points) on 4 vCPUs (Intel Xeon), summing to 12 min.", "r²SCAN+U single point, 4 runs (spin-polarised): from 20 s (14 atoms, 144 k-points, light settings) to 88 s (14 atoms, 512 k-points) on 16 vCPUs (Intel Xeon), summing to 3.0 min.", "r²SCAN+U search for the lowest filling of the orbitals (7 atoms, 32 k-points, spin-polarised, light settings): 93 s on 4 vCPUs (Intel Xeon).", "r²SCAN+U relaxation, 2 runs (spin-polarised): 65 s (7 atoms, 400 k-points, 7 steps) and 7.8 min (14 atoms, 512 k-points, 6 steps) on 16 vCPUs (Intel Xeon).", "r²SCAN+U single point with band energies, 2 runs (14 atoms, 512 k-points, spin-polarised): 2.6 min (bands at 4 k-points) and 4.7 min (bands at 127 k-points) on 16 vCPUs (Intel Xeon).", "r²SCAN+U single point with band energies (14 atoms, 72 k-points, bands at 9 k-points, spin-polarised): 1.8 min on 4 vCPUs (Intel Xeon).", "r²SCAN+U+SOC single point with band energies (14 atoms, 72 k-points, bands at 9 k-points): 3.5 min on 16 vCPUs (Intel Xeon).", "Together these used 7.1 vCPU-hours."]}}